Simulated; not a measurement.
{"material": "amorphous Al₀.₇Si₀.₃O₀.₃₇N₀.₈₆ on 4H-SiC", "family": "amorphous insulators on GaN and silicon carbide", "design": {"channel": "4H-SiC", "host": "Al", "guest": "Si", "share": 0.3, "nitrogen": 0.7}, "what": "one cell of amorphous Al₀.₇Si₀.₃O₀.₃₇N₀.₈₆", "formula": "Al42N52O21Si18", "method": "Quenched from the melt with the learned potential PET-MAD, which also gave the vibrations, and relaxed with its cell in r²SCAN (our DFT code). The gap with vibrations is from one snapshot, so its difference from the gap at rest is noisy. A gap is at Γ. It passes over one filled level for every 20 anions, and up to as many empty ones that are spread over fewer than ten atoms. Our DFT code is version 0.2.0, and VASP is version 6.6.1, in our patched build r10. PET-MAD gives forces in two ways, as the gradient of its energy and by a quicker direct prediction, which needn't agree with it. This cell was quenched with the gradient, and the glasses in the method's own check against measurements with the direct forces. The optical permittivity is from r²SCAN in VASP.", "check_against_measurements": {"summary": "Barriers for holes were compared with 18 photoemission values from three groups, mostly of simple oxides on GaN. A change of insulator within one group's values was 0.63 eV off, against 1.03 eV for predicting no change, but among the metal oxides alone it was hardly better than predicting no change. Barriers for electrons failed the same check (1.6 eV off, no better than no change), and oxynitrides, the interface's own dipole and the other properties are unchecked.", "properties": {"barrier for holes": {"bar": "missed, with an error in a change of 0.63 eV, where 0.5 was allowed and predicting no change gives 1.03", "least_change_taken_as_resolved": "0.65 eV"}}, "failed": {"barrier for electrons": "an error in a change of 1.63 eV, against a bar of 0.50 and 1.60 for predicting no change"}}, "known_limit": "Against 12 measured cases on GaN and SiC, ten of this method's conduction edges were within about 0.8 eV, as often high as low. MgO's was about 3 eV too low, and that of an oxide of Al and Ti 1.5 eV too high. So a change in the barrier for electrons between insulators was no better than predicting none.", "caveats": ["By our own rule, a cell is partly crystallised if its cations' strongest Bragg peak is over half a perfect crystal's. Glassy ones have 0.15 to 0.4 of it, and some lie between.", "The hybrid's gaps of these glasses can miss those of real films by about 2 eV either way. Silica's is 9.9 eV against a measured 8.9 (Afanas'ev and Stesmans, 2000), and MgO's barriers on GaN are 2.3 eV for holes and 0.1 for electrons, against a measured 1.2 and 2.8 (Supardan and colleagues, 2019)."], "quench_ps": 13.8, "partly_crystallised": false, "density_g_cm3": 3.031, "optical_permittivity_zz": 3.798, "gap_ev": {"r2scan": 3.144, "hse06": 3.931, "dielectric_dependent_pbe0": 4.775, "dielectric_dependent_pbe0_with_vibrations": 4.588}, "cations": {"Al": {"anions_around": 4.262, "median_bond_angstrom": 1.885}, "Si": {"anions_around": 4.056, "median_bond_angstrom": 1.731}}, "largest_force_left_ev_angstrom": 0.018, "structure_from_learned_potential": {"lattice_angstrom": [[11.377, 0.0, 0.0], [0.0, 11.377, 0.0], [0.0, 0.0, 11.377]], "sites_fractional": [["Al", 0.3179, 0.8363, 0.1963], ["N", 0.4366, 0.956, 0.9844], ["Al", 0.2384, 0.2678, 0.9553], ["N", 0.6157, 0.5814, 0.1398], ["N", 0.8347, 0.4134, 0.6023], ["N", 0.4952, 0.5567, 0.9095], ["Al", 0.4131, 0.0643, 0.1141], ["N", 0.056, 0.4218, 0.69], ["N", 0.644, 0.2071, 0.3751], ["Al", 0.2181, 0.394, 0.7344], ["Si", 0.4002, 0.9753, 0.6355], ["N", 0.7867, 0.4202, 0.3643], ["Al", 0.6341, 0.1861, 0.0614], ["Al", 0.7519, 0.3377, 0.7168], ["Al", 0.5077, 0.3684, 0.8677], ["Al", 0.997, 0.0267, 0.5485], ["Al", 0.2498, 0.9838, 0.3845], ["Si", 0.1137, 0.8355, 0.7162], ["O", 0.2186, 0.5823, 0.4733], ["Si", 0.4724, 0.9335, 0.3853], ["N", 0.7894, 0.6196, 0.975], ["Al", 0.3193, 0.7284, 0.693], ["Al", 0.5503, 0.4329, 0.1184], ["Al", 0.2395, 0.4945, 0.105], ["Al", 0.0933, 0.8714, 0.2218], ["N", 0.5495, 0.3858, 0.2794], ["N", 0.1938, 0.8518, 0.0863], ["Al", 0.485, 0.2428, 0.3358], ["Si", 0.8538, 0.1877, 0.9073], ["N", 0.448, 0.7633, 0.1339], ["N", 0.0473, 0.4013, 0.4291], ["Al", 0.6036, 0.1158, 0.7679], ["O", 0.1716, 0.7722, 0.5972], ["N", 0.3821, 0.9741, 0.2666], ["N", 0.0806, 0.9874, 0.6948], ["N", 0.801, 0.8378, 0.3699], ["N", 0.8297, 0.9878, 0.5597], ["Si", 0.8151, 0.8815, 0.2242], ["N", 0.2662, 0.1291, 0.0471], ["Al", 0.1583, 0.7223, 0.4406], ["Al", 0.9598, 0.839, 0.0158], ["Al", 0.5963, 0.8305, 0.7184], ["O", 0.4737, 0.6004, 0.3484], ["O", 0.9099, 0.5988, 0.7864], ["N", 0.6416, 0.9601, 0.7933], ["O", 0.8415, 0.6333, 0.2311], ["Si", 0.016, 0.3485, 0.8205], ["Al", 0.5533, 0.893, 0.0795], ["Al", 0.8704, 0.6985, 0.3866], ["N", 0.9488, 0.8276, 0.1734], ["N", 0.3344, 0.3811, 0.871], ["O", 0.1586, 0.5607, 0.2263], ["N", 0.8706, 0.065, 0.7991], ["N", 0.6922, 0.6926, 0.7552], ["N", 0.3069, 0.3599, 0.5982], ["N", 0.2218, 0.1882, 0.345], ["Al", 0.9377, 0.3741, 0.3168], ["Si", 0.7161, 0.6718, 0.6045], ["O", 0.0996, 0.0289, 0.1989], ["N", 0.7005, 0.1905, 0.652], ["O", 0.5177, 0.7954, 0.3677], ["O", 0.9659, 0.4535, 0.1813], ["Si", 0.4311, 0.4784, 0.2914], ["N", 0.2757, 0.6066, 0.9852], ["Si", 0.7274, 0.9073, 0.4807], ["N", 0.2862, 0.5672, 0.7353], ["Al", 0.5272, 0.6782, 0.4784], ["Al", 0.9882, 0.331, 0.5628], ["Si", 0.765, 0.4895, 0.4942], ["O", 0.4078, 0.6596, 0.5729], ["Al", 0.4378, 0.6256, 0.0522], ["Si", 0.9773, 0.9602, 0.8096], ["N", 0.8254, 0.8722, 0.9342], ["O", 0.3191, 0.4142, 0.3559], ["Al", 0.5543, 0.7064, 0.2378], ["N", 0.1854, 0.3414, 0.0986], ["N", 0.367, 0.9493, 0.4943], ["N", 0.0256, 0.4326, 0.9436], ["N", 0.207, 0.8266, 0.3296], ["O", 0.0215, 0.6721, 0.3666], ["N", 0.8522, 0.6296, 0.5365], ["N", 0.2248, 0.8132, 0.8191], ["N", 0.1385, 0.2483, 0.8197], ["Si", 0.7419, 0.656, 0.1164], ["N", 0.6922, 0.8024, 0.1539], ["Al", 0.2609, 0.2272, 0.1877], ["Al", 0.6678, 0.0768, 0.2768], ["Al", 0.0199, 0.3416, 0.0792], ["Al", 0.0721, 0.1298, 0.319], ["O", 0.6496, 0.4243, 0.8018], ["N", 0.7108, 0.1342, 0.9274], ["N", 0.972, 0.8155, 0.7664], ["O", 0.4146, 0.2102, 0.202], ["N", 0.8735, 0.3002, 0.8158], ["Al", 0.9436, 0.5657, 0.935], ["Al", 0.9381, 0.5334, 0.6524], ["N", 0.3236, 0.0619, 0.7365], ["Al", 0.3229, 0.5256, 0.5794], ["N", 0.6385, 0.5649, 0.5279], ["N", 0.9603, 0.2259, 0.2647], ["Al", 0.1709, 0.4777, 0.3684], ["O", 0.0843, 0.0093, 0.424], ["N", 0.6112, 0.9944, 0.4191], ["O", 0.5168, 0.0664, 0.6348], ["Al", 0.002, 0.6051, 0.2178], ["Al", 0.3583, 0.9304, 0.8503], ["O", 0.556, 0.3189, 0.0111], ["N", 0.4329, 0.8501, 0.7178], ["Al", 0.4008, 0.2138, 0.6572], ["N", 0.5783, 0.0525, 0.1404], ["O", 0.0427, 0.9665, 0.9446], ["Si", 0.7523, 0.9879, 0.8808], ["N", 0.6498, 0.801, 0.5623], ["O", 0.0295, 0.6951, 0.9851], ["Si", 0.6901, 0.3278, 0.2997], ["Si", 0.345, 0.5339, 0.8695], ["Si", 0.2804, 0.2468, 0.4771], ["Al", 0.158, 0.0112, 0.0512], ["Si", 0.8306, 0.1146, 0.6436], ["N", 0.3974, 0.4939, 0.1473], ["Si", 0.8629, 0.1675, 0.1689], ["O", 0.2061, 0.1671, 0.5712], ["Al", 0.1867, 0.7404, 0.9648], ["N", 0.8124, 0.0312, 0.2151], ["N", 0.7347, 0.2582, 0.1707], ["Al", 0.1723, 0.1222, 0.7146], ["Al", 0.6562, 0.5718, 0.8657], ["N", 0.4316, 0.2103, 0.485], ["N", 0.9318, 0.1974, 0.0345], ["O", 0.5023, 0.2389, 0.7762], ["Al", 0.5956, 0.1403, 0.5141], ["N", 0.9551, 0.1773, 0.5887], ["Al", 0.8362, 0.7389, 0.8306]]}, "structure_after_r2scan": {"lattice_angstrom": [[11.377, -0.032, -0.141], [-0.032, 11.565, -0.142], [-0.141, -0.142, 11.258]], "sites_fractional": [["Al", 0.3169, 0.8363, 0.1914], ["N", 0.4267, 0.9517, 0.9924], ["Al", 0.2376, 0.2672, 0.9552], ["N", 0.6178, 0.5846, 0.1372], ["N", 0.8308, 0.4139, 0.6017], ["N", 0.4941, 0.5555, 0.9059], ["Al", 0.4097, 0.0653, 0.1199], ["N", 0.0533, 0.4202, 0.6932], ["N", 0.6412, 0.2106, 0.3778], ["Al", 0.218, 0.3999, 0.7198], ["Si", 0.4024, 0.9611, 0.6421], ["N", 0.7846, 0.4207, 0.3621], ["Al", 0.6317, 0.1853, 0.0608], ["Al", 0.7516, 0.3384, 0.7166], ["Al", 0.5044, 0.3659, 0.8636], ["Al", 0.9977, 0.0275, 0.5497], ["Al", 0.2513, 0.969, 0.3877], ["Si", 0.1126, 0.837, 0.7117], ["O", 0.2204, 0.5892, 0.4624], ["Si", 0.4743, 0.9321, 0.3868], ["N", 0.7897, 0.622, 0.9708], ["Al", 0.3185, 0.7273, 0.6944], ["Al", 0.5532, 0.437, 0.1143], ["Al", 0.2385, 0.4945, 0.1035], ["Al", 0.0918, 0.8717, 0.2198], ["N", 0.5507, 0.3875, 0.2756], ["N", 0.1885, 0.8521, 0.0835], ["Al", 0.4836, 0.2537, 0.3437], ["Si", 0.8559, 0.189, 0.9092], ["N", 0.4464, 0.7621, 0.1326], ["N", 0.0383, 0.4118, 0.4335], ["Al", 0.6068, 0.1148, 0.7711], ["O", 0.1718, 0.7746, 0.5921], ["N", 0.3797, 0.972, 0.2699], ["N", 0.079, 0.9868, 0.6963], ["N", 0.7992, 0.8384, 0.3684], ["N", 0.8328, 0.992, 0.5581], ["Si", 0.8132, 0.886, 0.2226], ["N", 0.2651, 0.1316, 0.0501], ["Al", 0.1578, 0.7222, 0.4346], ["Al", 0.967, 0.8424, 0.0157], ["Al", 0.6003, 0.8276, 0.7203], ["O", 0.476, 0.6033, 0.3419], ["O", 0.9114, 0.5984, 0.7839], ["N", 0.6403, 0.9602, 0.7953], ["O", 0.847, 0.6351, 0.2258], ["Si", 0.0174, 0.3475, 0.8219], ["Al", 0.5487, 0.8936, 0.0814], ["Al", 0.8693, 0.7015, 0.3842], ["N", 0.9446, 0.8395, 0.1715], ["N", 0.3308, 0.3815, 0.8612], ["O", 0.1549, 0.5505, 0.2284], ["N", 0.8719, 0.067, 0.7985], ["N", 0.6929, 0.6912, 0.7533], ["N", 0.2819, 0.385, 0.5694], ["N", 0.2183, 0.2077, 0.3557], ["Al", 0.9329, 0.3662, 0.3203], ["Si", 0.7175, 0.6737, 0.6009], ["O", 0.1086, 0.0287, 0.2063], ["N", 0.7007, 0.1887, 0.6535], ["O", 0.5212, 0.7967, 0.3671], ["O", 0.9587, 0.4398, 0.1845], ["Si", 0.4343, 0.4806, 0.2847], ["N", 0.2734, 0.6052, 0.9825], ["Si", 0.7286, 0.9091, 0.4806], ["N", 0.2866, 0.5696, 0.7303], ["Al", 0.526, 0.6793, 0.4758], ["Al", 0.984, 0.332, 0.5627], ["Si", 0.763, 0.4917, 0.4923], ["O", 0.4085, 0.6642, 0.5707], ["Al", 0.4374, 0.6249, 0.0499], ["Si", 0.9712, 0.9548, 0.8103], ["N", 0.8389, 0.8782, 0.9212], ["O", 0.3253, 0.4169, 0.3449], ["Al", 0.5563, 0.7076, 0.2355], ["N", 0.1867, 0.342, 0.098], ["N", 0.3709, 0.9419, 0.4972], ["N", 0.0243, 0.4358, 0.9458], ["N", 0.2059, 0.8231, 0.3254], ["O", 0.0192, 0.6748, 0.3663], ["N", 0.8514, 0.6277, 0.5333], ["N", 0.224, 0.8092, 0.8162], ["N", 0.1332, 0.2439, 0.8235], ["Si", 0.7429, 0.6592, 0.1125], ["N", 0.692, 0.8044, 0.1482], ["Al", 0.2597, 0.2328, 0.1939], ["Al", 0.6639, 0.0802, 0.2792], ["Al", 0.0209, 0.3422, 0.0759], ["Al", 0.0787, 0.1307, 0.3269], ["O", 0.6453, 0.4222, 0.798], ["N", 0.7128, 0.1346, 0.9276], ["N", 0.9707, 0.8143, 0.7532], ["O", 0.4112, 0.2068, 0.2126], ["N", 0.8732, 0.2988, 0.8175], ["Al", 0.9436, 0.5675, 0.934], ["Al", 0.939, 0.5322, 0.6493], ["N", 0.323, 0.0431, 0.7447], ["Al", 0.3203, 0.5363, 0.5712], ["N", 0.637, 0.5678, 0.5239], ["N", 0.9566, 0.2165, 0.2816], ["Al", 0.1761, 0.4659, 0.3776], ["O", 0.0978, 0.0144, 0.4337], ["N", 0.6117, 0.9971, 0.4215], ["O", 0.5126, 0.0617, 0.6365], ["Al", 0.0006, 0.5821, 0.2332], ["Al", 0.3553, 0.9219, 0.8541], ["O", 0.5559, 0.3192, 0.0095], ["N", 0.4368, 0.8418, 0.7235], ["Al", 0.3983, 0.177, 0.663], ["N", 0.5753, 0.0546, 0.1393], ["O", 0.0466, 0.9677, 0.9429], ["Si", 0.7563, 0.9906, 0.8786], ["N", 0.655, 0.8034, 0.5626], ["O", 0.028, 0.7, 0.9758], ["Si", 0.6883, 0.3258, 0.2993], ["Si", 0.3433, 0.5329, 0.8653], ["Si", 0.2873, 0.258, 0.4859], ["Al", 0.1605, 0.0121, 0.0538], ["Si", 0.8341, 0.1181, 0.6446], ["N", 0.3996, 0.495, 0.1395], ["Si", 0.8624, 0.1656, 0.175], ["O", 0.2423, 0.1764, 0.5982], ["Al", 0.1849, 0.7382, 0.9607], ["N", 0.8066, 0.0331, 0.2183], ["N", 0.7353, 0.2553, 0.1722], ["Al", 0.174, 0.1169, 0.7251], ["Al", 0.6544, 0.5714, 0.861], ["N", 0.4373, 0.2208, 0.4961], ["N", 0.9325, 0.199, 0.0409], ["O", 0.4971, 0.2296, 0.7805], ["Al", 0.5935, 0.144, 0.5164], ["N", 0.9593, 0.1788, 0.5893], ["Al", 0.8421, 0.7366, 0.826]]}, "run_times": ["r²SCAN and HSE06 on the channel's crystal in our DFT code (8 atoms): 8 s on 16 vCPUs (Intel Xeon).", "melt and quench of the insulator on the channel with PET-MAD, 10 runs (310 atoms): 825 to 1,618 s each on 16 vCPUs (AMD EPYC, Intel Xeon).", "r²SCAN relaxation of the stack in our DFT code, 10 runs (406 atoms): 157 to 269 s each on 16 vCPUs (AMD EPYC, Intel Xeon).", "melt, quench and vibrations of the glass with PET-MAD, on its energy's gradient, 6 runs (133 atoms): 2,555 to 2,663 s each on 4 vCPUs (Intel Xeon).", "r²SCAN relaxation of the glass in our DFT code, 6 runs (133 atoms): 135 to 362 s each on 16 vCPUs (AMD EPYC, Intel Xeon).", "levels of the glass in our DFT code, once with HSE06 and twice with dielectric-dependent PBE0, 6 runs (133 atoms): 129 to 363 s each on 16 vCPUs (AMD EPYC, Intel Xeon)."]}